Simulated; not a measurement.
{"material": "amorphous In₂O₃ on GaN", "family": "amorphous insulators on GaN and silicon carbide", "design": {"channel": "GaN", "host": "In", "guest": null, "share": 0.3, "nitrogen": 0}, "what": "one periodic stack of partly crystallised In₂O₃ and GaN(0001), with two interfaces", "formula": "Ga120In50H18N120O84", "method": "Quenched from the melt with the learned potential PET-MAD, and partly relaxed in r²SCAN with the channel's inner planes held. The barriers use this stack's line-up, HSE06 edges for the channel, and dielectric-dependent PBE0 edges for the vibrating glass. The channel is two mirrored halves, whose backs are capped with hydrogen and face each other across a gap.", "check_against_measurements": {"summary": "Barriers for holes were compared with 18 photoemission values from three groups, mostly of simple oxides on GaN. A change of insulator within one group's values was 0.63 eV off, against 1.03 eV for predicting no change, but among the metal oxides alone it was hardly better than predicting no change. Barriers for electrons failed the same check (1.6 eV off, no better than no change), and oxynitrides, the interface's own dipole and the other properties are unchecked.", "properties": {"barrier for holes": {"bar": "missed, with an error in a change of 0.63 eV, where 0.5 was allowed and predicting no change gives 1.03", "least_change_taken_as_resolved": "0.65 eV"}}, "failed": {"barrier for electrons": "an error in a change of 1.63 eV, against a bar of 0.50 and 1.60 for predicting no change"}}, "known_limit": "Against 12 measured cases on GaN and SiC, ten of this method's conduction edges were within about 0.8 eV, as often high as low. MgO's was about 3 eV too low, and that of an oxide of Al and Ti 1.5 eV too high. So a change in the barrier for electrons between insulators was no better than predicting none.", "caveats": ["By our own rule, a cell is partly crystallised if its cations' strongest Bragg peak is over half a perfect crystal's. Glassy ones have 0.15 to 0.4 of it, and some lie between.", "The hybrid's gaps of these glasses can miss those of real films by about 2 eV either way. Silica's is 9.9 eV against a measured 8.9 (Afanas'ev and Stesmans, 2000), and MgO's barriers on GaN are 2.3 eV for holes and 0.1 for electrons, against a measured 1.2 and 2.8 (Supardan and colleagues, 2019)."], "quench_ps": 13.8, "partly_crystallised": true, "strongest_bragg_peak_of_the_cations": 0.515, "barriers_ev": {"electrons": -2.397, "holes": 1.596}, "r2scan_gap_at_one_k_point_ev": 0.687, "largest_force_left_ev_angstrom": 0.599, "structure_from_learned_potential": {"lattice_angstrom": [[9.567, 5.524, 0.0], [-9.567, 5.524, 0.0], [0.0, 0.0, 47.493]], "sites_fractional": [["Ga", 0.9999, 0.5011, 0.591], ["Ga", 0.1731, 0.8402, 0.5907], ["Ga", 0.0077, 0.0072, 0.5905], ["Ga", 0.1709, 0.3394, 0.5928], ["Ga", 0.3378, 0.6725, 0.5902], ["Ga", 0.34, 0.1746, 0.5922], ["Ga", 0.5056, 0.5068, 0.5909], ["Ga", 0.6733, 0.8376, 0.5906], ["Ga", 0.5054, 0.0063, 0.5908], ["Ga", 0.6729, 0.3404, 0.59], ["Ga", 0.8382, 0.6705, 0.5925], ["Ga", 0.8394, 0.1727, 0.59], ["N", 0.1703, 0.6717, 0.5775], ["N", 0.3388, 0.0076, 0.5776], ["N", 0.1737, 0.174, 0.5779], ["N", 0.3369, 0.5053, 0.5776], ["N", 0.5049, 0.8385, 0.5773], ["N", 0.5038, 0.3387, 0.5774], ["N", 0.672, 0.6714, 0.5771], ["N", 0.8399, 0.0049, 0.5771], ["N", 0.6712, 0.1714, 0.5769], ["N", 0.8374, 0.5057, 0.5765], ["N", 0.0061, 0.8397, 0.5775], ["N", 0.0064, 0.3374, 0.5769], ["Ga", 0.1668, 0.6671, 0.5365], ["Ga", 0.3339, 0.0012, 0.5366], ["Ga", 0.1679, 0.168, 0.5368], ["Ga", 0.3334, 0.5002, 0.5366], ["Ga", 0.5007, 0.8339, 0.5364], ["Ga", 0.5002, 0.3338, 0.5365], ["Ga", 0.6677, 0.6671, 0.5365], ["Ga", 0.8343, 0.0005, 0.5363], ["Ga", 0.6673, 0.1673, 0.5362], ["Ga", 0.834, 0.5012, 0.5362], ["Ga", 0.0003, 0.8337, 0.5366], ["Ga", 0.0014, 0.3341, 0.5364], ["N", 0.0, 0.5, 0.5226], ["N", 0.1667, 0.8333, 0.5226], ["N", 0.0, 0.0, 0.5226], ["N", 0.1667, 0.3333, 0.5226], ["N", 0.3333, 0.6667, 0.5226], ["N", 0.3333, 0.1667, 0.5226], ["N", 0.5, 0.5, 0.5226], ["N", 0.6667, 0.8333, 0.5226], ["N", 0.5, 0.0, 0.5226], ["N", 0.6667, 0.3333, 0.5226], ["N", 0.8333, 0.6667, 0.5226], ["N", 0.8333, 0.1667, 0.5226], ["Ga", 0.0, 0.5, 0.4814], ["Ga", 0.1667, 0.8333, 0.4814], ["Ga", 0.0, 0.0, 0.4814], ["Ga", 0.1667, 0.3333, 0.4814], ["Ga", 0.3333, 0.6667, 0.4814], ["Ga", 0.3333, 0.1667, 0.4814], ["Ga", 0.5, 0.5, 0.4814], ["Ga", 0.6667, 0.8333, 0.4814], ["Ga", 0.5, 0.0, 0.4814], ["Ga", 0.6667, 0.3333, 0.4814], ["Ga", 0.8333, 0.6667, 0.4814], ["Ga", 0.8333, 0.1667, 0.4814], ["N", 0.1667, 0.6667, 0.4679], ["N", 0.3333, 1.0, 0.4679], ["N", 0.1667, 0.1667, 0.4679], ["N", 0.3333, 0.5, 0.4679], ["N", 0.5, 0.8333, 0.4679], ["N", 0.5, 0.3333, 0.4679], ["N", 0.6667, 0.6667, 0.4679], ["N", 0.8333, 1.0, 0.4679], ["N", 0.6667, 0.1667, 0.4679], ["N", 0.8333, 0.5, 0.4679], ["N", 0.0, 0.8333, 0.4679], ["N", 1.0, 0.3333, 0.4679], ["Ga", 0.1667, 0.6667, 0.4267], ["Ga", 0.3333, 1.0, 0.4267], ["Ga", 0.1667, 0.1667, 0.4267], ["Ga", 0.3333, 0.5, 0.4267], ["Ga", 0.5, 0.8333, 0.4267], ["Ga", 0.5, 0.3333, 0.4267], ["Ga", 0.6667, 0.6667, 0.4267], ["Ga", 0.8333, 1.0, 0.4267], ["Ga", 0.6667, 0.1667, 0.4267], ["Ga", 0.8333, 0.5, 0.4267], ["Ga", 0.0, 0.8333, 0.4267], ["Ga", 1.0, 0.3333, 0.4267], ["N", 0.0, 0.5, 0.4132], ["N", 0.1667, 0.8333, 0.4132], ["N", 0.0, 0.0, 0.4132], ["N", 0.1667, 0.3333, 0.4132], ["N", 0.3333, 0.6667, 0.4132], ["N", 0.3333, 0.1667, 0.4132], ["N", 0.5, 0.5, 0.4132], ["N", 0.6667, 0.8333, 0.4132], ["N", 0.5, 0.0, 0.4132], ["N", 0.6667, 0.3333, 0.4132], ["N", 0.8333, 0.6667, 0.4132], ["N", 0.8333, 0.1667, 0.4132], ["Ga", 0.0, 0.5, 0.372], ["Ga", 0.1667, 0.8333, 0.372], ["Ga", 0.0, 0.0, 0.372], ["Ga", 0.1667, 0.3333, 0.372], ["Ga", 0.3333, 0.6667, 0.372], ["Ga", 0.3333, 0.1667, 0.372], ["Ga", 0.5, 0.5, 0.372], ["Ga", 0.6667, 0.8333, 0.372], ["Ga", 0.5, 0.0, 0.372], ["Ga", 0.6667, 0.3333, 0.372], ["Ga", 0.8333, 0.6667, 0.372], ["Ga", 0.8333, 0.1667, 0.372], ["N", 0.1667, 0.6667, 0.3586], ["N", 0.3333, 1.0, 0.3586], ["N", 0.1667, 0.1667, 0.3586], ["N", 0.3333, 0.5, 0.3586], ["N", 0.5, 0.8333, 0.3586], ["N", 0.5, 0.3333, 0.3586], ["N", 0.6667, 0.6667, 0.3586], ["N", 0.8333, 1.0, 0.3586], ["N", 0.6667, 0.1667, 0.3586], ["N", 0.8333, 0.5, 0.3586], ["N", 0.0, 0.8333, 0.3586], ["N", 1.0, 0.3333, 0.3586], ["H", 0.3333, 1.0, 0.3371], ["H", 0.1667, 0.1667, 0.3371], ["H", 0.3333, 0.5, 0.3371], ["H", 0.5, 0.8333, 0.3371], ["H", 0.6667, 0.6667, 0.3371], ["H", 0.6667, 0.1667, 0.3371], ["H", 0.8333, 0.5, 0.3371], ["H", 0.0, 0.8333, 0.3371], ["H", 1.0, 0.3333, 0.3371], ["Ga", 0.001, 0.4986, 0.0004], ["Ga", 0.1626, 0.83, 0.0011], ["Ga", 0.9958, 0.9956, 0.9992], ["Ga", 0.1696, 0.3259, 0.0007], ["Ga", 0.3308, 0.6563, 0.9989], ["Ga", 0.3349, 0.1613, 0.9984], ["Ga", 0.4973, 0.4927, 0.9998], ["Ga", 0.6622, 0.8292, 0.999], ["Ga", 0.4966, 0.9937, 0.9997], ["Ga", 0.6656, 0.3286, 0.0005], ["Ga", 0.8288, 0.6605, 0.9998], ["Ga", 0.8341, 0.1651, 0.998], ["N", 0.1669, 0.6641, 0.0137], ["N", 0.3316, 0.9961, 0.0137], ["N", 0.1664, 0.158, 0.0133], ["N", 0.333, 0.4941, 0.014], ["N", 0.4958, 0.8269, 0.0132], ["N", 0.499, 0.3286, 0.0138], ["N", 0.6633, 0.6625, 0.0129], ["N", 0.8294, 0.997, 0.0129], ["N", 0.666, 0.1606, 0.0129], ["N", 0.8328, 0.4968, 0.0136], ["N", 0.9943, 0.828, 0.0135], ["N", 0.0015, 0.33, 0.0129], ["Ga", 0.1672, 0.6664, 0.0544], ["Ga", 0.3335, 0.0002, 0.0544], ["Ga", 0.167, 0.165, 0.0542], ["Ga", 0.3336, 0.4997, 0.0546], ["Ga", 0.4994, 0.8325, 0.054], ["Ga", 0.4997, 0.3326, 0.0544], ["Ga", 0.6662, 0.6663, 0.0541], ["Ga", 0.8327, 0.9999, 0.0539], ["Ga", 0.6669, 0.1655, 0.054], ["Ga", 0.8334, 0.4998, 0.0545], ["Ga", 0.9992, 0.8328, 0.0544], ["Ga", 0.9999, 0.3325, 0.0541], ["N", 0.0, 0.5, 0.0682], ["N", 0.1667, 0.8333, 0.0682], ["N", 0.0, 0.0, 0.0682], ["N", 0.1667, 0.3333, 0.0682], ["N", 0.3333, 0.6667, 0.0682], ["N", 0.3333, 0.1667, 0.0682], ["N", 0.5, 0.5, 0.0682], ["N", 0.6667, 0.8333, 0.0682], ["N", 0.5, 0.0, 0.0682], ["N", 0.6667, 0.3333, 0.0682], ["N", 0.8333, 0.6667, 0.0682], ["N", 0.8333, 0.1667, 0.0682], ["Ga", 0.0, 0.5, 0.1094], ["Ga", 0.1667, 0.8333, 0.1094], ["Ga", 0.0, 0.0, 0.1094], ["Ga", 0.1667, 0.3333, 0.1094], ["Ga", 0.3333, 0.6667, 0.1094], ["Ga", 0.3333, 0.1667, 0.1094], ["Ga", 0.5, 0.5, 0.1094], ["Ga", 0.6667, 0.8333, 0.1094], ["Ga", 0.5, 0.0, 0.1094], ["Ga", 0.6667, 0.3333, 0.1094], ["Ga", 0.8333, 0.6667, 0.1094], ["Ga", 0.8333, 0.1667, 0.1094], ["N", 0.1667, 0.6667, 0.1228], ["N", 0.3333, 1.0, 0.1228], ["N", 0.1667, 0.1667, 0.1228], ["N", 0.3333, 0.5, 0.1228], ["N", 0.5, 0.8333, 0.1228], ["N", 0.5, 0.3333, 0.1228], ["N", 0.6667, 0.6667, 0.1228], ["N", 0.8333, 1.0, 0.1228], ["N", 0.6667, 0.1667, 0.1228], ["N", 0.8333, 0.5, 0.1228], ["N", 0.0, 0.8333, 0.1228], ["N", 1.0, 0.3333, 0.1228], ["Ga", 0.1667, 0.6667, 0.1641], ["Ga", 0.3333, 1.0, 0.1641], ["Ga", 0.1667, 0.1667, 0.1641], ["Ga", 0.3333, 0.5, 0.1641], ["Ga", 0.5, 0.8333, 0.1641], ["Ga", 0.5, 0.3333, 0.1641], ["Ga", 0.6667, 0.6667, 0.1641], ["Ga", 0.8333, 1.0, 0.1641], ["Ga", 0.6667, 0.1667, 0.1641], ["Ga", 0.8333, 0.5, 0.1641], ["Ga", 0.0, 0.8333, 0.1641], ["Ga", 1.0, 0.3333, 0.1641], ["N", 0.0, 0.5, 0.1775], ["N", 0.1667, 0.8333, 0.1775], ["N", 0.0, 0.0, 0.1775], ["N", 0.1667, 0.3333, 0.1775], ["N", 0.3333, 0.6667, 0.1775], ["N", 0.3333, 0.1667, 0.1775], ["N", 0.5, 0.5, 0.1775], ["N", 0.6667, 0.8333, 0.1775], ["N", 0.5, 0.0, 0.1775], ["N", 0.6667, 0.3333, 0.1775], ["N", 0.8333, 0.6667, 0.1775], ["N", 0.8333, 0.1667, 0.1775], ["Ga", 0.0, 0.5, 0.2187], ["Ga", 0.1667, 0.8333, 0.2187], ["Ga", 0.0, 0.0, 0.2187], ["Ga", 0.1667, 0.3333, 0.2187], ["Ga", 0.3333, 0.6667, 0.2187], ["Ga", 0.3333, 0.1667, 0.2187], ["Ga", 0.5, 0.5, 0.2187], ["Ga", 0.6667, 0.8333, 0.2187], ["Ga", 0.5, 0.0, 0.2187], ["Ga", 0.6667, 0.3333, 0.2187], ["Ga", 0.8333, 0.6667, 0.2187], ["Ga", 0.8333, 0.1667, 0.2187], ["N", 0.1667, 0.6667, 0.2322], ["N", 0.3333, 1.0, 0.2322], ["N", 0.1667, 0.1667, 0.2322], ["N", 0.3333, 0.5, 0.2322], ["N", 0.5, 0.8333, 0.2322], ["N", 0.5, 0.3333, 0.2322], ["N", 0.6667, 0.6667, 0.2322], ["N", 0.8333, 1.0, 0.2322], ["N", 0.6667, 0.1667, 0.2322], ["N", 0.8333, 0.5, 0.2322], ["N", 0.0, 0.8333, 0.2322], ["N", 1.0, 0.3333, 0.2322], ["H", 0.3333, 1.0, 0.2537], ["H", 0.1667, 0.1667, 0.2537], ["H", 0.3333, 0.5, 0.2537], ["H", 0.5, 0.8333, 0.2537], ["H", 0.6667, 0.6667, 0.2537], ["H", 0.6667, 0.1667, 0.2537], ["H", 0.8333, 0.5, 0.2537], ["H", 0.0, 0.8333, 0.2537], ["H", 1.0, 0.3333, 0.2537], ["In", 0.514, 0.5078, 0.8068], ["In", 0.9182, 0.5632, 0.7077], ["O", 0.5464, 0.2079, 0.6759], ["In", 0.6288, 0.3177, 0.7139], ["O", 0.06, 0.185, 0.7961], ["O", 0.5069, 0.0086, 0.6297], ["In", 0.8053, 0.639, 0.7614], ["In", 0.6969, 0.7095, 0.7011], ["O", 0.0831, 0.981, 0.905], ["O", 0.493, 0.4831, 0.9608], ["O", 0.8968, 0.5253, 0.8414], ["O", 0.1824, 0.5866, 0.856], ["O", 0.3472, 0.3825, 0.7791], ["In", 0.0448, 0.3608, 0.7018], ["In", 0.5327, 0.1628, 0.9363], ["O", 0.8158, 0.6469, 0.9601], ["In", 0.5506, 0.3881, 0.6548], ["In", 0.7788, 0.2173, 0.8853], ["O", 0.6755, 0.3242, 0.9623], ["O", 0.9749, 0.358, 0.9028], ["O", 0.1956, 0.3458, 0.6313], ["In", 0.4779, 0.9104, 0.8805], ["In", 0.4119, 0.4307, 0.7293], ["O", 0.1933, 0.5384, 0.6791], ["O", 0.1531, 0.8277, 0.9624], ["O", 0.9565, 0.2448, 0.7405], ["O", 0.8885, 0.9528, 0.8349], ["O", 0.2829, 0.8109, 0.902], ["O", 0.8566, 0.1739, 0.9588], ["O", 0.8212, 0.828, 0.7788], ["O", 0.7162, 0.5408, 0.7993], ["O", 0.0573, 0.8258, 0.8575], ["O", 0.5015, 0.6883, 0.6836], ["O", 0.848, 0.1782, 0.6285], ["In", 0.9972, 0.8303, 0.9379], ["O", 0.714, 0.0302, 0.7835], ["In", 0.7361, 0.2358, 0.6548], ["O", 0.3865, 0.8693, 0.6843], ["O", 0.0182, 0.1772, 0.683], ["O", 0.539, 0.7081, 0.804], ["In", 0.8568, 0.1116, 0.8174], ["O", 0.7901, 0.4405, 0.7439], ["In", 0.8484, 0.0197, 0.6519], ["O", 0.9982, 0.4889, 0.6285], ["In", 0.3917, 0.1188, 0.7635], ["O", 0.9609, 0.6546, 0.9121], ["O", 0.6015, 0.6118, 0.7415], ["In", 0.8131, 0.9901, 0.9374], ["In", 0.1947, 0.7435, 0.7718], ["O", 0.3158, 0.6354, 0.9606], ["O", 0.2734, 0.9236, 0.7451], ["O", 0.3572, 0.8354, 0.8017], ["O", 0.1861, 0.8486, 0.6303], ["O", 0.6509, 0.8221, 0.96], ["In", 0.9288, 0.0433, 0.7184], ["O", 0.1858, 0.0116, 0.6779], ["O", 0.1878, 0.1683, 0.8585], ["In", 0.1418, 0.3629, 0.7694], ["In", 0.3384, 0.6638, 0.8234], ["In", 0.3077, 0.673, 0.7127], ["O", 0.4979, 0.3497, 0.8345], ["O", 0.4522, 0.7971, 0.7427], ["In", 0.2611, 0.2446, 0.8193], ["O", 0.1799, 0.3104, 0.9622], ["O", 0.6438, 0.989, 0.843], ["In", 0.9083, 0.8831, 0.8775], ["In", 0.3734, 0.52, 0.8782], ["O", 0.3677, 0.3683, 0.6815], ["In", 0.9987, 0.8379, 0.6523], ["In", 0.1216, 0.8881, 0.7155], ["In", 0.1444, 0.6531, 0.6491], ["O", 0.7946, 0.8053, 0.9149], ["O", 0.0219, 0.0223, 0.6303], ["In", 0.7692, 0.2251, 0.7623], ["O", 0.4736, 0.7285, 0.8641], ["In", 0.5209, 0.8483, 0.6524], ["O", 0.6762, 0.3457, 0.6282], ["In", 0.2432, 0.0276, 0.8772], ["In", 0.3423, 0.3161, 0.9356], ["In", 0.0233, 0.4478, 0.8285], ["In", 0.6339, 0.8245, 0.7657], ["In", 0.5665, 0.9627, 0.7129], ["O", 0.5214, 0.4959, 0.9017], ["O", 0.0587, 0.7248, 0.681], ["O", 0.8612, 0.3647, 0.69], ["O", 0.8589, 0.313, 0.8006], ["In", 0.5053, 0.0311, 0.82], ["O", 0.403, 0.1924, 0.9035], ["O", 0.6114, 0.0551, 0.9085], ["O", 0.1645, 0.5396, 0.7931], ["O", 0.3612, 0.1703, 0.9599], ["In", 0.0873, 0.6738, 0.8797], ["O", 0.87, 0.8833, 0.681], ["In", 0.9035, 0.7069, 0.8263], ["O", 0.3519, 0.1836, 0.6318], ["O", 0.3326, 0.4675, 0.8347], ["In", 0.6373, 0.6467, 0.9378], ["O", 0.7455, 0.6892, 0.8537], ["O", 0.2312, 0.3737, 0.9061], ["O", 0.7013, 0.344, 0.907], ["O", 0.5097, 0.516, 0.6295], ["O", 0.5663, 0.1905, 0.7908], ["O", 0.478, 0.9825, 0.9608], ["O", 0.9717, 0.9764, 0.961], ["O", 0.8492, 0.6803, 0.6299], ["In", 0.7045, 0.3633, 0.819], ["In", 0.6677, 0.8129, 0.8396], ["In", 0.3537, 0.5187, 0.6547], ["O", 0.3412, 0.6808, 0.6302], ["In", 0.308, 0.7992, 0.9448], ["O", 0.4391, 0.2641, 0.7328], ["O", 0.0827, 0.0318, 0.7394], ["O", 0.9017, 0.7345, 0.7238], ["O", 0.689, 0.0363, 0.6756], ["O", 0.3758, 0.983, 0.8547], ["In", 0.0359, 0.9729, 0.7824], ["In", 0.3639, 0.0245, 0.6569], ["In", 0.1932, 0.1919, 0.658], ["O", 0.7216, 0.9057, 0.725], ["O", 0.6821, 0.8552, 0.629], ["O", 0.6029, 0.1367, 0.7347], ["O", 0.236, 0.4528, 0.7299], ["O", 0.9497, 0.2585, 0.8499], ["O", 0.2462, 0.0747, 0.7961], ["O", 0.1176, 0.6367, 0.7323], ["In", 0.8342, 0.4827, 0.9377], ["O", 0.6845, 0.509, 0.6901], ["O", 0.6494, 0.235, 0.8539], ["In", 0.0632, 0.2268, 0.8822], ["In", 0.5613, 0.3478, 0.8778], ["In", 0.0476, 0.3571, 0.9423], ["O", 0.8707, 0.0639, 0.8948], ["O", 0.0152, 0.7543, 0.787], ["O", 0.9988, 0.4945, 0.9615]]}, "structure_after_r2scan": {"lattice_angstrom": [[9.567, 5.524, 0.0], [-9.567, 5.524, 0.0], [0.0, 0.0, 47.493]], "sites_fractional": [["Ga", 0.9961, 0.4975, 0.5908], ["Ga", 0.1688, 0.836, 0.5903], ["Ga", 0.0031, 0.0038, 0.59], ["Ga", 0.1672, 0.3355, 0.5923], ["Ga", 0.333, 0.6684, 0.5897], ["Ga", 0.3357, 0.1709, 0.5919], ["Ga", 0.5018, 0.5038, 0.5906], ["Ga", 0.6694, 0.8343, 0.5903], ["Ga", 0.5021, 0.0035, 0.5908], ["Ga", 0.6696, 0.3372, 0.5899], ["Ga", 0.8329, 0.6661, 0.5919], ["Ga", 0.8358, 0.1695, 0.5902], ["N", 0.1664, 0.6684, 0.5775], ["N", 0.3352, 0.004, 0.5779], ["N", 0.1699, 0.1704, 0.5779], ["N", 0.3332, 0.5018, 0.5776], ["N", 0.501, 0.8356, 0.5776], ["N", 0.5003, 0.3355, 0.5776], ["N", 0.6678, 0.6683, 0.577], ["N", 0.836, 0.0019, 0.5772], ["N", 0.6681, 0.1683, 0.5772], ["N", 0.8337, 0.5023, 0.5765], ["N", 0.0021, 0.8361, 0.5777], ["N", 0.0027, 0.3339, 0.5771], ["Ga", 0.1662, 0.6666, 0.5362], ["Ga", 0.3336, 0.0009, 0.5364], ["Ga", 0.1675, 0.1677, 0.5365], ["Ga", 0.333, 0.4997, 0.5364], ["Ga", 0.5003, 0.8338, 0.5362], ["Ga", 0.4999, 0.3335, 0.5364], ["Ga", 0.6671, 0.6667, 0.5362], ["Ga", 0.8338, 0.0004, 0.5361], ["Ga", 0.667, 0.167, 0.5361], ["Ga", 0.8335, 0.5007, 0.536], ["Ga", 0.9998, 0.8332, 0.5364], ["Ga", 0.0009, 0.3336, 0.5363], ["N", 0.0, 0.5, 0.5226], ["N", 0.1667, 0.8333, 0.5226], ["N", 0.0, 0.0, 0.5226], ["N", 0.1667, 0.3333, 0.5226], ["N", 0.3333, 0.6667, 0.5226], ["N", 0.3333, 0.1667, 0.5226], ["N", 0.5, 0.5, 0.5226], ["N", 0.6667, 0.8333, 0.5226], ["N", 0.5, 0.0, 0.5226], ["N", 0.6667, 0.3333, 0.5226], ["N", 0.8333, 0.6667, 0.5226], ["N", 0.8333, 0.1667, 0.5226], ["Ga", 0.0, 0.5, 0.4814], ["Ga", 0.1667, 0.8333, 0.4814], ["Ga", 0.0, 0.0, 0.4814], ["Ga", 0.1667, 0.3333, 0.4814], ["Ga", 0.3333, 0.6667, 0.4814], ["Ga", 0.3333, 0.1667, 0.4814], ["Ga", 0.5, 0.5, 0.4814], ["Ga", 0.6667, 0.8333, 0.4814], ["Ga", 0.5, 0.0, 0.4814], ["Ga", 0.6667, 0.3333, 0.4814], ["Ga", 0.8333, 0.6667, 0.4814], ["Ga", 0.8333, 0.1667, 0.4814], ["N", 0.1667, 0.6667, 0.4679], ["N", 0.3333, 1.0, 0.4679], ["N", 0.1667, 0.1667, 0.4679], ["N", 0.3333, 0.5, 0.4679], ["N", 0.5, 0.8333, 0.4679], ["N", 0.5, 0.3333, 0.4679], ["N", 0.6667, 0.6667, 0.4679], ["N", 0.8333, 1.0, 0.4679], ["N", 0.6667, 0.1667, 0.4679], ["N", 0.8333, 0.5, 0.4679], ["N", 0.0, 0.8333, 0.4679], ["N", 1.0, 0.3333, 0.4679], ["Ga", 0.1667, 0.6667, 0.4267], ["Ga", 0.3333, 1.0, 0.4267], ["Ga", 0.1667, 0.1667, 0.4267], ["Ga", 0.3333, 0.5, 0.4267], ["Ga", 0.5, 0.8333, 0.4267], ["Ga", 0.5, 0.3333, 0.4267], ["Ga", 0.6667, 0.6667, 0.4267], ["Ga", 0.8333, 1.0, 0.4267], ["Ga", 0.6667, 0.1667, 0.4267], ["Ga", 0.8333, 0.5, 0.4267], ["Ga", 0.0, 0.8333, 0.4267], ["Ga", 1.0, 0.3333, 0.4267], ["N", 0.0, 0.5, 0.4132], ["N", 0.1667, 0.8333, 0.4132], ["N", 0.0, 0.0, 0.4132], ["N", 0.1667, 0.3333, 0.4132], ["N", 0.3333, 0.6667, 0.4132], ["N", 0.3333, 0.1667, 0.4132], ["N", 0.5, 0.5, 0.4132], ["N", 0.6667, 0.8333, 0.4132], ["N", 0.5, 0.0, 0.4132], ["N", 0.6667, 0.3333, 0.4132], ["N", 0.8333, 0.6667, 0.4132], ["N", 0.8333, 0.1667, 0.4132], ["Ga", 0.0, 0.5, 0.372], ["Ga", 0.1667, 0.8333, 0.372], ["Ga", 0.0, 0.0, 0.372], ["Ga", 0.1667, 0.3333, 0.372], ["Ga", 0.3333, 0.6667, 0.372], ["Ga", 0.3333, 0.1667, 0.372], ["Ga", 0.5, 0.5, 0.372], ["Ga", 0.6667, 0.8333, 0.372], ["Ga", 0.5, 0.0, 0.372], ["Ga", 0.6667, 0.3333, 0.372], ["Ga", 0.8333, 0.6667, 0.372], ["Ga", 0.8333, 0.1667, 0.372], ["N", 0.1667, 0.6667, 0.3586], ["N", 0.3333, 1.0, 0.3586], ["N", 0.1667, 0.1667, 0.3586], ["N", 0.3333, 0.5, 0.3586], ["N", 0.5, 0.8333, 0.3586], ["N", 0.5, 0.3333, 0.3586], ["N", 0.6667, 0.6667, 0.3586], ["N", 0.8333, 1.0, 0.3586], ["N", 0.6667, 0.1667, 0.3586], ["N", 0.8333, 0.5, 0.3586], ["N", 0.0, 0.8333, 0.3586], ["N", 1.0, 0.3333, 0.3586], ["H", 0.3333, 1.0, 0.3371], ["H", 0.1667, 0.1667, 0.3371], ["H", 0.3333, 0.5, 0.3371], ["H", 0.5, 0.8333, 0.3371], ["H", 0.6667, 0.6667, 0.3371], ["H", 0.6667, 0.1667, 0.3371], ["H", 0.8333, 0.5, 0.3371], ["H", 0.0, 0.8333, 0.3371], ["H", 1.0, 0.3333, 0.3371], ["Ga", 0.0039, 0.5024, 0.0014], ["Ga", 0.1657, 0.8338, 0.0013], ["Ga", 0.9999, 0.9998, 0.9987], ["Ga", 0.1727, 0.33, 0.001], ["Ga", 0.3329, 0.6606, 0.9994], ["Ga", 0.3382, 0.1651, 0.9988], ["Ga", 0.5014, 0.499, 0.0002], ["Ga", 0.6656, 0.834, 0.9992], ["Ga", 0.4994, 0.9976, 0.0001], ["Ga", 0.6684, 0.3337, 0.0011], ["Ga", 0.8326, 0.6656, 0.0004], ["Ga", 0.8369, 0.1693, 0.9985], ["N", 0.1696, 0.6682, 0.014], ["N", 0.3345, 0.9997, 0.0138], ["N", 0.1692, 0.1617, 0.0131], ["N", 0.3356, 0.4979, 0.014], ["N", 0.499, 0.8308, 0.0132], ["N", 0.5015, 0.3333, 0.0139], ["N", 0.6671, 0.6677, 0.0131], ["N", 0.8337, 0.0013, 0.0126], ["N", 0.6687, 0.1647, 0.0129], ["N", 0.8358, 0.5014, 0.0139], ["N", 0.9979, 0.8329, 0.0134], ["N", 0.0045, 0.3333, 0.0131], ["Ga", 0.1676, 0.6672, 0.0548], ["Ga", 0.3338, 0.0006, 0.0546], ["Ga", 0.1672, 0.1654, 0.0543], ["Ga", 0.3338, 0.5001, 0.0548], ["Ga", 0.4998, 0.8329, 0.0542], ["Ga", 0.4997, 0.3332, 0.0546], ["Ga", 0.6666, 0.667, 0.0544], ["Ga", 0.8334, 0.0003, 0.0539], ["Ga", 0.6671, 0.166, 0.0543], ["Ga", 0.8336, 0.5005, 0.0549], ["Ga", 0.9996, 0.8336, 0.0545], ["Ga", 0.0004, 0.3329, 0.0544], ["N", 0.0, 0.5, 0.0682], ["N", 0.1667, 0.8333, 0.0682], ["N", 0.0, 0.0, 0.0682], ["N", 0.1667, 0.3333, 0.0682], ["N", 0.3333, 0.6667, 0.0682], ["N", 0.3333, 0.1667, 0.0682], ["N", 0.5, 0.5, 0.0682], ["N", 0.6667, 0.8333, 0.0682], ["N", 0.5, 0.0, 0.0682], ["N", 0.6667, 0.3333, 0.0682], ["N", 0.8333, 0.6667, 0.0682], ["N", 0.8333, 0.1667, 0.0682], ["Ga", 0.0, 0.5, 0.1094], ["Ga", 0.1667, 0.8333, 0.1094], ["Ga", 0.0, 0.0, 0.1094], ["Ga", 0.1667, 0.3333, 0.1094], ["Ga", 0.3333, 0.6667, 0.1094], ["Ga", 0.3333, 0.1667, 0.1094], ["Ga", 0.5, 0.5, 0.1094], ["Ga", 0.6667, 0.8333, 0.1094], ["Ga", 0.5, 0.0, 0.1094], ["Ga", 0.6667, 0.3333, 0.1094], ["Ga", 0.8333, 0.6667, 0.1094], ["Ga", 0.8333, 0.1667, 0.1094], ["N", 0.1667, 0.6667, 0.1228], ["N", 0.3333, 1.0, 0.1228], ["N", 0.1667, 0.1667, 0.1228], ["N", 0.3333, 0.5, 0.1228], ["N", 0.5, 0.8333, 0.1228], ["N", 0.5, 0.3333, 0.1228], ["N", 0.6667, 0.6667, 0.1228], ["N", 0.8333, 1.0, 0.1228], ["N", 0.6667, 0.1667, 0.1228], ["N", 0.8333, 0.5, 0.1228], ["N", 0.0, 0.8333, 0.1228], ["N", 1.0, 0.3333, 0.1228], ["Ga", 0.1667, 0.6667, 0.1641], ["Ga", 0.3333, 1.0, 0.1641], ["Ga", 0.1667, 0.1667, 0.1641], ["Ga", 0.3333, 0.5, 0.1641], ["Ga", 0.5, 0.8333, 0.1641], ["Ga", 0.5, 0.3333, 0.1641], ["Ga", 0.6667, 0.6667, 0.1641], ["Ga", 0.8333, 1.0, 0.1641], ["Ga", 0.6667, 0.1667, 0.1641], ["Ga", 0.8333, 0.5, 0.1641], ["Ga", 0.0, 0.8333, 0.1641], ["Ga", 1.0, 0.3333, 0.1641], ["N", 0.0, 0.5, 0.1775], ["N", 0.1667, 0.8333, 0.1775], ["N", 0.0, 0.0, 0.1775], ["N", 0.1667, 0.3333, 0.1775], ["N", 0.3333, 0.6667, 0.1775], ["N", 0.3333, 0.1667, 0.1775], ["N", 0.5, 0.5, 0.1775], ["N", 0.6667, 0.8333, 0.1775], ["N", 0.5, 0.0, 0.1775], ["N", 0.6667, 0.3333, 0.1775], ["N", 0.8333, 0.6667, 0.1775], ["N", 0.8333, 0.1667, 0.1775], ["Ga", 0.0, 0.5, 0.2187], ["Ga", 0.1667, 0.8333, 0.2187], ["Ga", 0.0, 0.0, 0.2187], ["Ga", 0.1667, 0.3333, 0.2187], ["Ga", 0.3333, 0.6667, 0.2187], ["Ga", 0.3333, 0.1667, 0.2187], ["Ga", 0.5, 0.5, 0.2187], ["Ga", 0.6667, 0.8333, 0.2187], ["Ga", 0.5, 0.0, 0.2187], ["Ga", 0.6667, 0.3333, 0.2187], ["Ga", 0.8333, 0.6667, 0.2187], ["Ga", 0.8333, 0.1667, 0.2187], ["N", 0.1667, 0.6667, 0.2322], ["N", 0.3333, 1.0, 0.2322], ["N", 0.1667, 0.1667, 0.2322], ["N", 0.3333, 0.5, 0.2322], ["N", 0.5, 0.8333, 0.2322], ["N", 0.5, 0.3333, 0.2322], ["N", 0.6667, 0.6667, 0.2322], ["N", 0.8333, 1.0, 0.2322], ["N", 0.6667, 0.1667, 0.2322], ["N", 0.8333, 0.5, 0.2322], ["N", 0.0, 0.8333, 0.2322], ["N", 1.0, 0.3333, 0.2322], ["H", 0.3333, 1.0, 0.2537], ["H", 0.1667, 0.1667, 0.2537], ["H", 0.3333, 0.5, 0.2537], ["H", 0.5, 0.8333, 0.2537], ["H", 0.6667, 0.6667, 0.2537], ["H", 0.6667, 0.1667, 0.2537], ["H", 0.8333, 0.5, 0.2537], ["H", 0.0, 0.8333, 0.2537], ["H", 1.0, 0.3333, 0.2537], ["In", 0.4648, 0.4802, 0.8122], ["In", 0.8759, 0.5351, 0.7053], ["O", 0.5236, 0.1895, 0.6755], ["In", 0.5849, 0.2856, 0.7143], ["O", 0.0092, 0.1445, 0.7964], ["O", 0.4998, 0.0032, 0.6303], ["In", 0.7502, 0.5878, 0.7615], ["In", 0.6784, 0.6946, 0.7007], ["O", 0.1086, 0.9488, 0.899], ["O", 0.5049, 0.5014, 0.961], ["O", 0.7884, 0.4743, 0.8438], ["O", 0.1126, 0.6047, 0.8506], ["O", 0.2954, 0.3492, 0.7846], ["In", 0.0242, 0.352, 0.7025], ["In", 0.5439, 0.1714, 0.9376], ["O", 0.8261, 0.6594, 0.9604], ["In", 0.5336, 0.3717, 0.6533], ["In", 0.7861, 0.2195, 0.8872], ["O", 0.6819, 0.3375, 0.9629], ["O", 0.9922, 0.3761, 0.9026], ["O", 0.1834, 0.3371, 0.6313], ["In", 0.4722, 0.9315, 0.8782], ["In", 0.383, 0.415, 0.7253], ["O", 0.1803, 0.527, 0.6794], ["O", 0.1592, 0.8344, 0.9625], ["O", 0.9242, 0.2245, 0.7404], ["O", 0.8201, 0.9372, 0.8391], ["O", 0.2927, 0.8172, 0.9025], ["O", 0.8622, 0.1827, 0.9591], ["O", 0.7653, 0.7758, 0.7864], ["O", 0.642, 0.4777, 0.7969], ["O", 0.9707, 0.7962, 0.8516], ["O", 0.4928, 0.6778, 0.6822], ["O", 0.8355, 0.166, 0.6289], ["In", 0.0067, 0.8384, 0.937], ["O", 0.6954, 0.0051, 0.7802], ["In", 0.7136, 0.2138, 0.6544], ["O", 0.3648, 0.8501, 0.6833], ["O", 0.004, 0.1675, 0.684], ["O", 0.4731, 0.6738, 0.8021], ["In", 0.8114, 0.1001, 0.8176], ["O", 0.7498, 0.404, 0.7429], ["In", 0.838, 0.0081, 0.6521], ["O", 0.9881, 0.4838, 0.6285], ["In", 0.3268, 0.0751, 0.7604], ["O", 0.9687, 0.6626, 0.912], ["O", 0.5679, 0.5886, 0.7405], ["In", 0.8249, 0.0035, 0.9371], ["In", 0.1197, 0.6864, 0.771], ["O", 0.3189, 0.6413, 0.9611], ["O", 0.2142, 0.8734, 0.7437], ["O", 0.2831, 0.7808, 0.7997], ["O", 0.1749, 0.8394, 0.6305], ["O", 0.6645, 0.8346, 0.96], ["In", 0.9007, 0.0344, 0.7187], ["O", 0.1676, 0.9989, 0.6782], ["O", 0.1304, 0.1376, 0.8578], ["In", 0.1027, 0.3328, 0.7703], ["In", 0.2754, 0.6228, 0.8254], ["In", 0.2683, 0.6622, 0.7137], ["O", 0.4296, 0.2962, 0.8377], ["O", 0.4247, 0.7762, 0.7412], ["In", 0.2109, 0.2011, 0.8177], ["O", 0.1859, 0.3187, 0.962], ["O", 0.5795, 0.9711, 0.8366], ["In", 0.9319, 0.9355, 0.8758], ["In", 0.4191, 0.5368, 0.8779], ["O", 0.3497, 0.3552, 0.681], ["In", 0.9858, 0.8264, 0.6511], ["In", 0.072, 0.8653, 0.7139], ["In", 0.1342, 0.6446, 0.6495], ["O", 0.8128, 0.8285, 0.9129], ["O", 0.0112, 0.0134, 0.6303], ["In", 0.7326, 0.1981, 0.7611], ["O", 0.4363, 0.7241, 0.8638], ["In", 0.5092, 0.8366, 0.6515], ["O", 0.6654, 0.3342, 0.6284], ["In", 0.2808, 0.1007, 0.8774], ["In", 0.3551, 0.3321, 0.9377], ["In", 0.9493, 0.4429, 0.8289], ["In", 0.5939, 0.79, 0.7657], ["In", 0.546, 0.9368, 0.7122], ["O", 0.565, 0.522, 0.9028], ["O", 0.0319, 0.7052, 0.6814], ["O", 0.8395, 0.3437, 0.6889], ["O", 0.7939, 0.282, 0.8014], ["In", 0.4072, 0.9715, 0.8165], ["O", 0.4309, 0.2283, 0.9052], ["O", 0.617, 0.0517, 0.9084], ["O", 0.0993, 0.4945, 0.7942], ["O", 0.3679, 0.1781, 0.9603], ["In", 0.1027, 0.7505, 0.8781], ["O", 0.861, 0.8707, 0.6822], ["In", 0.8135, 0.659, 0.8257], ["O", 0.3394, 0.1742, 0.632], ["O", 0.2819, 0.4454, 0.842], ["In", 0.6578, 0.6657, 0.938], ["O", 0.6186, 0.6137, 0.8453], ["O", 0.2638, 0.382, 0.9033], ["O", 0.7222, 0.3457, 0.9094], ["O", 0.497, 0.5054, 0.6294], ["O", 0.4938, 0.1373, 0.7894], ["O", 0.4838, 0.9892, 0.9611], ["O", 0.986, 0.9883, 0.9599], ["O", 0.8328, 0.6697, 0.6296], ["In", 0.6183, 0.2977, 0.8193], ["In", 0.6109, 0.7961, 0.8357], ["In", 0.3408, 0.51, 0.6542], ["O", 0.3297, 0.6723, 0.63], ["In", 0.3131, 0.8048, 0.9446], ["O", 0.3991, 0.2428, 0.7341], ["O", 0.0384, 0.9997, 0.7414], ["O", 0.8608, 0.7011, 0.7253], ["O", 0.6767, 0.0195, 0.6765], ["O", 0.3147, 0.9569, 0.8552], ["In", 0.9779, 0.929, 0.7835], ["In", 0.3451, 0.0091, 0.6566], ["In", 0.1762, 0.1801, 0.6576], ["O", 0.6991, 0.8794, 0.7261], ["O", 0.6736, 0.8466, 0.629], ["O", 0.5647, 0.1054, 0.7337], ["O", 0.2069, 0.4297, 0.7315], ["O", 0.921, 0.2601, 0.8491], ["O", 0.1907, 0.0247, 0.7956], ["O", 0.0659, 0.5798, 0.7314], ["In", 0.8475, 0.4967, 0.9387], ["O", 0.6573, 0.4855, 0.6904], ["O", 0.6142, 0.2092, 0.8595], ["In", 0.086, 0.2868, 0.8774], ["In", 0.608, 0.3814, 0.8794], ["In", 0.0514, 0.3637, 0.9427], ["O", 0.9093, 0.1005, 0.8966], ["O", 0.9466, 0.6927, 0.7871], ["O", 0.0058, 0.5007, 0.9625]]}, "definitions": "The barrier for holes is the channel's valence edge less the insulator's, and that for electrons is the insulator's conduction edge less the channel's. By our own rule, the glass's valence edge passes over one filled level for every 20 anions, which in oxides usually puts it 0.2 to 0.7 eV under the highest, and with nitrogen can put it further. Its conduction edge passes over up to as many empty levels that are spread over fewer than ten atoms.", "run_times": ["r²SCAN and HSE06 on the channel's crystal (4 atoms): 11 s on 16 vCPUs (Intel Xeon).", "melt, quench and vibrations of the glass with PET-MAD, 6 runs (115 atoms): 1,498 to 3,510 s each on 4 vCPUs (AMD EPYC, Intel Xeon).", "r²SCAN relaxation of the glass in the DFT code, 6 runs (115 atoms): 99 to 531 s each on 16 vCPUs (AMD EPYC, Intel Xeon).", "levels of the glass in the DFT code, once with HSE06 and twice with dielectric-dependent PBE0, 6 runs (115 atoms): 359 to 813 s each on 16 vCPUs (AMD EPYC, Intel Xeon).", "melt and quench of the insulator on the channel with PET-MAD, 10 runs (302 atoms): 942 to 2,006 s each on 16 vCPUs (AMD EPYC, Intel Xeon).", "r²SCAN relaxation of the stack in the DFT code, 10 runs (392 atoms): 394 to 860 s each on 16 vCPUs (AMD EPYC, Intel Xeon)."]}